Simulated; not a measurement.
{"formula": "BaSrNi2O6", "space_group": "P-6m2", "property": "Pockels effect", "method": {"name": "r²SCAN perturbation theory for χ⁽²⁾ and the Raman tensors, and r²SCAN+U (U = 2.4 eV on Ni) for the Born charges and the vibrations at Γ, in a clamped cell at 0 K and at low optical frequency", "program": "The DFT code, with our own scripts for combining those by Veithen, Gonze and Ghosez's formula", "known_error": "In our tests of χ⁽²⁾, from which the electrons' part follows, on 17 crystals with gaps over 1.5 eV in r²SCAN, a main entry was typically 15% from the one measured with infrared light and at worst 3 times it, in NaNO₂, and small entries were far rougher."}, "notes": ["The electrons' response keeps r²SCAN's own gap, which is about 1.7 eV on its k-mesh, though a mesh can miss the band edges. The electrons' part of r doesn't rest on the vibrations, and is given for its own best directions.", "The remaining notes are on the crystal's structure and ground state.", "In a compound of low-spin Fe, Co or Ni without moments, the gap in r²SCAN+U can be too wide as well as too narrow."], "values": {"largest_r_pm_per_V": null, "largest_n3r_pm_per_V": null, "largest_n3r_over_the_permittivity_along_the_field_pm_per_V": null, "largest_electrons_part_pm_per_V": 0.09, "refractive_indices_for_light_polarised": {"across c": 2.11, "along c": 2.82}}, "structure": {"cell": {"a": 5.527, "c": 4.759}, "sites": [["Ba", "1a", 0, 0, 0], ["Sr", "1d", "1/3", "2/3", 0.5], ["Ni", "2i", "2/3", "1/3", 0.2498], ["O", "3j", 0.5162, 0.4838, 0], ["O", "3k", 0.8164, 0.1836, 0.5]], "relaxed_in": "r²SCAN+U (U = 2.4 eV on Ni)", "starting_structure": "a calculated one, made by putting other elements into a structure from the Materials Project or the Crystallography Open Database and relaxing it with the learned potential PET-OMat"}, "ground_state": {"method": "r²SCAN+U", "program": "dft", "energy_above_hull_meV_per_atom": 21, "magnetic_order": "none"}, "notes_on_the_results": {"notes": ["No r is given. A vibration at Γ is imaginary, at 38i cm⁻¹, so in r²SCAN+U the crystal would distort, unless zero-point motion or heat holds it. The ions' response is given only at a minimum. That vibration's kinetic energy is 49% Sr, 23% Ni and 21% O. Moving the atoms along the vibration at 38i cm⁻¹ would lower the space group to P3m1.", "The third order and the refractive indices are calculated without the U, so their gap is usually narrower than the ground state's, and the electrons' response may be too large. With the U the electrons' mean linear susceptibility is 4.54, against 4.62 without it, which by Miller's rule would multiply χ⁽²⁾ by about 0.95. The tests that give the known error had no crystal that needs a U."]}, "run_times": {"this_property": ["r²SCAN DFPT Raman tensors and χ⁽²⁾ with their ground state (10 atoms, 80 k-points, further k-points of its own for the field's response): 45 s on 16 vCPUs (Intel Xeon).", "r²SCAN+U DFPT Γ-point phonons, permittivity and Born charges with their ground state (10 atoms, 150 k-points, further k-points of its own for the field's response): 33 s on 16 vCPUs (AMD EPYC).", "r²SCAN+U DFPT Γ-point phonons with their ground state (10 atoms, 576 k-points): 56 s on 16 vCPUs (AMD EPYC).", "Together these used 36 vCPU-minutes."]}}